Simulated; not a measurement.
{"formula": "Be4B6O12Se", "space_group": "I-43m", "property": "electric field gradients and quadrupole couplings", "method": {"name": "r²SCAN", "program": "dft", "known_error": "In our tests on 74 crystals, 83 quadrupole couplings of various elements lay typically 10% from the measured ones, and within 25% four times in five, though small ones can be far off."}, "notes": ["The gradients are for atoms at rest. Vzz is the tensor's principal value of largest size. A coupling is the size of eQVzz/h, for the isotope's tabulated quadrupole moment Q (Stone, IAEA, INDC(NDS)-0833, 2021).", "The remaining notes are on the crystal's structure and ground state.", "The gap in r²SCAN is typically 20 to 30% too narrow, by our tests."], "values": {"sites": {"Be": {"Vzz_1e21_V_per_m2": 0.016, "asymmetry": 0.0, "isotope": "9Be", "quadrupole_coupling_size_MHz": 0.02, "highest_NQR_line_MHz": 0.01}, "B": {"Vzz_1e21_V_per_m2": 0.041, "asymmetry": 0.0, "Vzz_axis": "along ⟨100⟩", "isotope": "11B", "quadrupole_coupling_size_MHz": 0.04, "highest_NQR_line_MHz": 0.02}, "O": {"Vzz_1e21_V_per_m2": -10.5, "asymmetry": 0.54, "isotope": "17O", "quadrupole_coupling_size_MHz": 6.48, "highest_NQR_line_MHz": 1.85}, "Se": {"Vzz_1e21_V_per_m2": 0.0}}}, "structure": {"cell": {"a": 7.209}, "sites": [["Be", "8c", 0.1812, 0.1812, 0.1812], ["B", "12d", 0.25, 0.5, 0], ["O", "24g", 0.1381, 0.1381, 0.4001], ["Se", "2a", 0, 0, 0]], "relaxed_in": "r²SCAN", "starting_structure": "a guess, made by putting other elements into another crystal's structure, and relaxing or resizing it with learned potentials"}, "ground_state": {"method": "r²SCAN", "program": "dft", "energy_above_hull_meV_per_atom": 0, "magnetic_order": "none"}, "notes_on_the_results": {"notes": ["Among the atoms of B, Vzz lies along 3 different directions.", "By Löwdin's projections, B's p orbital along the axis of Vzz holds 0.57 electrons, and the two across it 0.58 each on average. These counts move charge from anions to cations, so they compare only between sites with like neighbours, and to about 0.03 electron. In our tests an imbalance of under 0.2 electron followed the gradient poorly."]}, "run_times": {"this_property": ["r²SCAN single point with electric field gradients (23 atoms, 6×6×6 k-mesh): 11 s on 4 vCPUs (Intel Xeon).", "r²SCAN single point (23 atoms, 6×6×6 k-mesh): 17 s on 4 vCPUs (Intel Xeon).", "Together these used 1.9 vCPU-minutes."]}}